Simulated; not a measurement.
{"formula": "K4Na2BiSb", "space_group": "P-6m2", "property": "relaxed structure and formation energy", "method": {"name": "r²SCAN+rVV10", "program": "dft"}, "notes": ["A learned potential took the relaxation's first steps, and DFT finished it. No distortion of lower symmetry was looked for, except any that an order of spins or orbitals brings, so the crystal may be unstable against one.", "The values with spin–orbit coupling rest on a further run, with no atom moved. All the others leave it out.", "The hull is built from a list of measured and predicted phases of these elements, in the same method. Most of those were relaxed by a learned potential and then loosely by DFT, which in a few left the potential's cell as it was.", "Without spin–orbit coupling, which lowers free atoms of Tl, Pb, Bi and Po, the cohesive energy is too high.", "A label such as K1 counts that element's sites, in the structure's order.", "Our list of phases has no other structure of this formula, so none was compared.", "Its two gaps alone don't show whether spin–orbit coupling has inverted the bands.", "Without spin–orbit coupling, the gap in r²SCAN+rVV10 of a compound of Pb, Bi or Po can be far wider than the real one, as it is in PbTe and Bi₂Te₃.", "With spin–orbit coupling a gap in r²SCAN+rVV10 is usually too narrow, unless the bands are inverted, so it needn't be nearer the real one than the gap without."], "caution": "Some of these results are doubtful; see the notes after them.", "values": {"formation_energy_eV_per_atom": -0.554, "energy_above_hull_meV_per_atom": 1, "cohesive_energy_eV_per_atom": 1.97, "band_gap_eV": 0.57, "gap_is_direct": true, "least_direct_gap_eV": 0.57, "density_g_per_cm3": 2.93, "volume_Å3_per_atom": 37.76, "magnetic_order": "none", "formation_energy_with_spin_orbit_eV_per_atom": -0.549, "band_gap_with_spin_orbit_eV": 0.15, "least_direct_gap_with_spin_orbit_eV": 0.15, "dimensions_of_bonding": 3, "is_polar": false, "nearest_neighbours_Å": {"Na–Bi": 3.25, "Na–Sb": 3.25, "K–K": 3.57, "K–Sb": 3.66}, "neighbours": {"K1": "4 K (1 at 3.57 and 3 at 3.76 Å), 3 Sb at 3.71 Å, 3 Na at 3.71 Å and 1 Bi at 3.71 Å", "K2": "1 Sb at 3.66 Å, 4 K (1 at 3.67 and 3 at 3.76 Å), 3 Na at 3.73 Å and 3 Bi at 3.73 Å", "Na1": "3 Bi at 3.25 Å and 6 K at 3.73 Å", "Na2": "3 Sb at 3.25 Å and 6 K at 3.71 Å", "Bi": "3 Na at 3.25 Å and 8 K (2 at 3.71 and 6 at 3.73 Å)", "Sb": "3 Na at 3.25 Å and 8 K (2 at 3.66 and 6 at 3.71 Å)"}, "lowest_mixture_of_other_formulas": [{"formula": "K2NaBi", "space_group": "P6_3/mmc", "share_of_atoms": 0.5, "formation_energy_eV_per_atom": -0.528, "structure_is_by_analogy": true}, {"formula": "K2NaSb", "space_group": "P6_3/mmc", "share_of_atoms": 0.5, "formation_energy_eV_per_atom": -0.581, "structure_is_by_analogy": true}], "energy_above_that_mixture_meV_per_atom": 1}, "structure": {"cell": {"a": 5.633, "c": 10.993}, "sites": [["K", "2g", 0, 0, 0.3378], ["K", "2h", "1/3", "2/3", 0.1669], ["Na", "1e", "2/3", "1/3", 0], ["Na", "1f", "2/3", "1/3", 0.5], ["Bi", "1a", 0, 0, 0], ["Sb", "1d", "1/3", "2/3", 0.5]], "relaxed_in": "r²SCAN+rVV10", "before_relaxation": {"source": "a calculated one from the Open Quantum Materials Database", "space_group": "P-6m2", "cell": {"a": 5.672, "c": 11.133}, "sites": [["K", "2g", 0, 0, 0.3372], ["K", "2h", "1/3", "2/3", 0.1679], ["Na", "1e", "2/3", "1/3", 0], ["Na", "1f", "2/3", "1/3", 0.5], ["Bi", "1a", 0, 0, 0], ["Sb", "1d", "1/3", "2/3", 0.5]]}}, "notes_on_the_results": {"notes": ["With a gap as narrow as this crystal's, r²SCAN+rVV10 can put the wrong valley lowest, as it does in Ge.", "The formation energy is relative to bcc K, bcc Na, rhombohedral Bi and rhombohedral Sb.", "No moments survive from a start with parallel spins.", "The band gap is direct, at Γ."], "on_the_method": {"known_error": "On compounds with a large volume per atom in our tests, it missed measured formation enthalpies by 0.06 eV per atom and volumes by 1.7% on average. Its competing phases and elements may have used any of our builds. Put on one zero, their energies agreed within 0.13 meV per atom in nine of ten, but about one magnetic run in fifty ended in another state."}}, "run_times": {"relaxation_and_ground_state": ["The learned potential PET-MAD, first guess at the structure, which DFT may not use (8 atoms): 12 s on 4 vCPUs (Intel Xeon).", "r²SCAN+rVV10 single point, 2 runs (8 atoms): 12 s (75 k-points) and 21 s (32 k-points, spin-polarised) on 4 vCPUs (Intel Xeon).", "r²SCAN+rVV10 relaxation (8 atoms, 75 k-points, 5 steps): 30 s on 4 vCPUs (AMD EPYC).", "r²SCAN+rVV10 relaxation (8 atoms, 196 k-points, 4 steps): 16 s on 16 vCPUs (Intel Xeon).", "r²SCAN+rVV10 single point with band energies (8 atoms, 108 k-points, bands at 60 k-points): 10 s on 16 vCPUs (Intel Xeon).", "r²SCAN+rVV10 single point with band energies (8 atoms, 108 k-points, bands at 3 k-points): 15 s on 4 vCPUs (Intel Xeon).", "r²SCAN+rVV10+SOC single point with band energies, 2 runs (8 atoms, 75 k-points): 15 s (bands at 9 k-points) and 19 s (with a search for the band edges over many further k-points) on 16 vCPUs (Intel Xeon).", "Together these used 22 vCPU-minutes."]}}